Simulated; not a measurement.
{"formula": "YCoC", "space_group": "P4/mmm", "property": "orbital make-up of the electronic states", "method": {"name": "r²SCAN, with Löwdin's projections of the states", "program": "our DFT code", "known_error": "In our tests on 61 crystals, our DFT code and VASP agreed within 0.05 eV on a centre and 1 point on a share nine times in ten, but another choice of orbitals often changes a share by 10 to 60% of itself, and typically moves a centre by 0.1 eV, or by 0.3 for an early metal's d and 0.7 for a metal's p."}, "notes": ["Our DFT code projects the states on free atoms' orbitals, made orthogonal by Löwdin's method, and our own script averages over energy, so counts and shares are approximate.", "A shell's centre is the mean energy of the middle 80% of its filled states, over all its element's atoms, and its marks are the means around their 10% and 90% points. Its count includes its share of the bonds, so a formally empty shell has one too.", "Energies are from the Fermi level, and states are counted down to −12 eV, or −17 for Y 4d and C 2p. A shell may have gaps between its marks, so its centre is a mean and needn't be a level. Weight in a distant band can pull a mark far out, and the centre too.", "Densities of states are of both spins, and are converged to about 5%, except beside narrow peaks and in dips. Those at the Fermi level are averaged over about 0.1 eV, so beside a steep edge they take in its tail.", "The rest of the states lies in shells that aren't named, such as most elements' outer s, or in no orbital, as between the atoms. Most metals' empty p shells aren't projected on, so their neighbours' counts and shares take in part of that weight.", "The d shell of Y is wide enough to take in part of the neighbours' states, so its weight in the filled states and at the Fermi level can be too high.", "The remaining notes are on the crystal's structure and ground state.", "r²SCAN puts the magnetic metals Cr, Fe and Co too low in energy beside many of their compounds, so one that has been made can seem unstable, most of all where that element is among its competing phases.", "r²SCAN can give a metal moments that are too large, or that the real one lacks, and can choose the wrong order."], "caution": "The crystal's structure or ground state is in some doubt; see the notes after the results.", "structure": {"cell": {"a": 3.563, "c": 3.624}, "sites": [["Y", "1a", 0, 0, 0], ["Co", "1d", 0.5, 0.5, 0.5], ["C", "1c", 0.5, 0.5, 0]], "relaxed_in": "r²SCAN", "starting_structure": "a calculated one from the Alexandria database"}, "values": {"filled_shells": {"Y 4d": {"electrons_per_atom": 2.0, "centre_eV": null, "lower_mark_eV": null, "upper_mark_eV": -0.7}, "Co 3d": {"electrons_per_atom": 7.7, "centre_eV": -2.32, "lower_mark_eV": -4.5, "upper_mark_eV": -0.8}, "C 2p": {"electrons_per_atom": 3.5, "centre_eV": -3.15, "lower_mark_eV": -5.1, "upper_mark_eV": -1.1}}, "states_at_the_fermi_level_per_eV_per_atom": 0.34, "mean_states_per_eV_per_atom_in_ranges_from_the_fermi_level": {"−1.5 to 0 eV": 0.79, "−0.3 to 0 eV": 0.59, "0 to 0.3 eV": 0.29, "0 to 1.5 eV": 0.6}, "shares_at_the_fermi_level_percent": {"Co 3d": 60, "Y 4d": 17, "C 2p": 12, "the rest": 10}, "states_at_the_fermi_level_per_eV_per_atom_of_its_element": {"Y 4d": 0.17, "Co 3d": 0.62, "C 2p": 0.13}}, "ground_state": {"method": "r²SCAN", "program": "our DFT code", "energy_above_hull_meV_per_atom": 67, "magnetic_order": "antiferromagnetic"}, "notes_on_the_results": {"notes": ["Part of Y 4d lies far down, among the s bands, which pull its lower mark down to −8.5 eV, and can pull its centre too, which comes out at −2.70 eV, so neither is given as a value.", "Within 1.5 eV of the Fermi level the density of states, per eV and atom and averaged over about 0.1 eV, is highest (1.94) at −1.15 eV. It stays above half of that from −1.33 to −0.98 eV. Within 1.5 eV of the Fermi level it is lowest (0.27) at +0.10 eV.", "The remaining notes are on the crystal's structure and ground state.", "The crystal lies 67 meV per atom above another structure of this formula, one from the Materials Project in space group P4_2/mmc."]}, "run_times": {"this_property": ["Our DFT code, r²SCAN single point with density of states (6 atoms, 10×10×10 k-mesh, 18×18×18 k-mesh for the density of states, spin-polarised): 26 s on 16 vCPUs (Intel Xeon)."]}}